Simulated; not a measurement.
{"formula": "Hg2In2ThI6", "space_group": "C2/m", "property": "Bader charges", "method": {"name": "r²SCAN+rVV10, with Bader's analysis of the density", "program": "our DFT code", "known_error": "In our tests on over 100 crystals, our DFT code's and VASP's mean charges of an element differed by 0.01 e in the median, and by about 0.3 e at most, in perchlorates, where our DFT code's match a calculation with all the electrons."}, "notes": ["A Bader charge is not an oxidation state: in a salt it's usually smaller, and in an alloy it also counts how the atoms share the space.", "Our own script averages the atoms' charges, and gives any maximum of the density on a bond between two like atoms of a non-metal or metalloid to those atoms.", "The values leave out spin–orbit coupling.", "The remaining notes are on the crystal's structure and ground state.", "The gap of a halide in r²SCAN+rVV10 is typically 25 to 35% too narrow, by our tests.", "With spin–orbit coupling a gap in r²SCAN+rVV10 is usually too narrow, so it needn't be nearer the real one than the gap without."], "caution": "The crystal's structure or ground state is in some doubt; see the notes after the results.", "structure": {"cell": {"a": 7.643, "b": 16.268, "c": 8.764, "beta": 119.4}, "sites": [["Hg", "4g", 0, 0.1782, 0], ["In", "4h", 0, 0.3281, 0.5], ["Th", "2c", 0, 0, 0.5], ["I", "4i", 0.2247, 0, 0.2881], ["I", "8j", 0.2748, 0.1354, 0.741]], "relaxed_in": "r²SCAN+rVV10", "starting_structure": "a calculated one from the Alexandria database"}, "values": {"mean_charges_e": {"Hg": -0.03, "In": 0.66, "Th": 2.2, "I": -0.58}, "mean_basin_volumes_Å3": {"Hg": 42.6, "In": 33.7, "Th": 23.0, "I": 48.6}}, "ground_state": {"method": "r²SCAN+rVV10", "program": "our DFT code", "energy_above_hull_meV_per_atom": 98, "magnetic_order": "none"}, "notes_on_the_results": {"notes": ["The remaining notes are on the crystal's structure and ground state.", "The crystal's relaxation moved far from the starting structure.", "The crystal's strongest bonds, judged by their lengths, formed layers before its relaxation, and now form a three-dimensional network."]}, "run_times": {"this_property": ["Our DFT code, r²SCAN+rVV10 single point with Bader charges (11 atoms, 90 k-points): 16 s on 16 vCPUs (Intel Xeon)."]}}